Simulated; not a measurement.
{"formula": "KLiMnBr6", "space_group": "P312", "property": "refractive index and optical absorption", "method": {"name": "r²SCAN+U+rVV10 by independent particles, moved to HSE06's gap, without excitons, local fields, phonons or spin–orbit coupling", "program": "dft", "known_error": "We have no test on magnets, and in our tests on 54 other crystals with direct gaps over 1.2 eV, it missed the refractive index measured below the gap by 3% on average."}, "notes": ["In a magnet one shift for all transitions is crude, and those within an ion's own shell, which colour many such crystals, are missing.", "The onsets share the error of HSE06's gap. In our tests on 44 magnetic insulators of 3d metals, HSE06 missed the measured gap, mostly an edge of absorption, by 0.7 eV on average, and was usually too wide.", "The remaining notes are on the crystal's structure and ground state.", "In our tests on five chlorides and bromides, the gap in r²SCAN with a U was up to 1.5 eV too narrow.", "r²SCAN+U+rVV10 can choose the wrong magnetic order, or give one to a crystal that really has none."], "caution": "The crystal's structure or ground state is in some doubt; see the notes after the results.", "structure": {"cell": {"a": 6.671, "c": 7.034}, "sites": [["K", "1a", 0, 0, 0], ["Li", "1d", "1/3", "2/3", 0.5], ["Mn", "1f", "2/3", "1/3", 0.5], ["Br", "6l", 0.3785, 0.0194, 0.7063]], "relaxed_in": "r²SCAN+U+rVV10 (U = 1.7 eV on Mn)", "starting_structure": "a calculated one from the Alexandria database"}, "values": {"refractive_index_at_long_wavelengths": 2.27, "electronic_permittivity": 5.13, "refractive_index_at_589_nm": 2.31, "refractive_index_at_589_nm_by_polarisation": {"across c": 2.36, "along c": 2.22}, "birefringence_at_long_wavelengths": 0.196, "birefringence_at_589_nm": 0.143, "abbe_number": null, "onset_of_direct_absorption_at_1_per_μm_eV": 1.43, "onset_above_band_gap_eV": 0.19, "onset_of_direct_absorption_at_10_per_μm_eV": 1.55, "direct_absorption_at_589_nm_per_μm": 20, "efficiency_of_an_ideal_solar_cell_0.5_μm_thick_by_direct_absorption_percent": 27.3}, "ground_state": {"method": "r²SCAN+U+rVV10", "program": "dft", "energy_above_hull_meV_per_atom": 121, "magnetic_order": "ferromagnetic", "kind_of_order_is_decided_in_this_method": false}, "notes_on_the_results": {"notes": ["Every transition is moved up by 0.69 eV, which makes the least direct gap 1.43 eV, as in HSE06. The band gap in HSE06 is 1.24 eV, and without phonons nothing is absorbed between the two.", "The transition across r²SCAN+U+rVV10's least direct gap, at L, is weak: its Kane energy 2|p|²/m is 0.03 eV, as a mean over polarisations (0.04 across c and 0.00 along c). The first transition at that point whose mean Kane energy is 1 eV or more lies 2.28 eV higher.", "The polarisations' onsets lie close together: their spread, from where one reaches 1 per μm to where all do, is 0.02 eV.", "Up to 8 eV, the mean ε₂, smoothed by 0.1 eV, has peaks of 6.1 at 1.7 eV, 5.3 at 3.9 eV, 0.78 at 5.9 eV and 1.8 at 6.7 eV.", "Light of 589 nm lies above the direct gap, so the index there is the real part of a complex one, which we haven't tested and which can change fast with the wavelength. The mean index doesn't rise from 656 nm to 486, where it is 1.81 and 1.41, so it has no Abbe number.", "Sunlight (AM1.5G) offers 37.9 mA/cm² above the band gap of 1.24 eV, of which a film 500 nm thick on a mirror, with no reflection at its front, absorbs 31.5 by direct transitions. With only the radiative loss of a perfect absorber with that gap, a film's efficiency would be 27.3%.", "The remaining notes are on the crystal's structure and ground state.", "The magnetic order is undecided, since the lowest states are too close to rank with confidence.", "The gap depends on the order: in r²SCAN+U+rVV10 and on the same k-points, another state, with opposed spins and no net moment, has a gap that is 0.07 eV wider."]}, "run_times": {"this_property": ["HSE06 single point with band energies (9 atoms, 3×3×3 k-mesh, bands at 6 k-points, spin-polarised): 23 s on 16 vCPUs (AMD EPYC).", "r²SCAN+U+rVV10 single point with independent-particle optics (9 atoms, 150 k-points, 75-point k-mesh for the optics, 89 bands, k·p interpolation between the k-points, spin-polarised): 1.9 min on 4 vCPUs (Intel Xeon).", "r²SCAN+U+rVV10 single point with independent-particle optics (9 atoms, 150 k-points, 1 k-point for the optics, 20 empty bands, spin-polarised): 2.2 min on 4 vCPUs (Intel Xeon).", "Together these used 23 vCPU-minutes."]}}